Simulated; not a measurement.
{"formula": "NaTl2US4", "space_group": "P2/m", "property": "refractive index and optical absorption", "method": {"name": "r²SCAN+rVV10 by independent particles, moved to HSE06's gap, without excitons, local fields, phonons or spin–orbit coupling", "program": "dft", "known_error": "We have no test on magnets, and in our tests on 54 other crystals with direct gaps over 1.2 eV, it missed the refractive index measured below the gap by 3% on average."}, "notes": ["In a magnet one shift for all transitions is crude, and those within an ion's own shell, which colour many such crystals, are missing. With Tl and uranium, spin–orbit coupling could lower the edge by anything from almost nothing to about 1.2 eV, and no value from this spectrum is corrected for that. If p, d or f levels of Tl and uranium form a band edge, spin–orbit coupling mixes them, which can brighten a weak or forbidden transition, though not one that parity forbids, and can shrink the spread between polarisations. r²SCAN+rVV10 misplaces the f levels of uranium, so the transitions from or to them are unreliable.", "Spin–orbit coupling, which is left out, splits a partly filled f shell, and may change the gap and this spectrum markedly.", "The onsets share the error of HSE06's gap. We have no test on such magnets, and in our tests on four magnetic dioxides of actinides HSE06 missed the measured gap by 0.3 eV on average.", "The remaining notes are on the crystal's structure and ground state.", "A partly filled 5f shell has several states in r²SCAN, and a calculation can end in one that is up to 0.1 eV per atom above the lowest, with another gap and another ranking of the magnetic orders.", "The ground state's moments on uranium are the spins alone, without the orbital moments that spin–orbit coupling brings. The real moments on uranium, and their order, may be quite different, or they may vanish.", "r²SCAN puts the filled 5f levels of uranium too high and the empty ones too low, so the real gap may be much wider than r²SCAN's.", "With spin–orbit coupling a gap in r²SCAN+rVV10 is usually too narrow, so it needn't be nearer the real one than the gap without.", "r²SCAN+rVV10 can choose the wrong magnetic order, or give one to a crystal that really has none."], "caution": "Some of these results are doubtful; see the notes after them.", "structure": {"cell": {"a": 6.842, "b": 4.066, "c": 7.695, "beta": 107.11}, "sites": [["Na", "1a", 0, 0, 0], ["Tl", "1f", 0, 0.5, 0.5], ["Tl", "1g", 0.5, 0, 0.5], ["U", "1e", 0.5, 0.5, 0], ["S", "2m", 0.2846, 0, 0.8019], ["S", "2n", 0.2681, 0.5, 0.2022]], "relaxed_in": "r²SCAN+rVV10", "starting_structure": "a calculated one from the Alexandria database"}, "values": {"refractive_index_at_long_wavelengths": 2.66, "electronic_permittivity": 7.09, "refractive_index_at_589_nm": 2.96, "refractive_index_at_589_nm_by_polarisation": {"at 32° from a": 2.71, "along b": 2.91, "at 15° from c": 3.24}, "birefringence_at_long_wavelengths": 0.367, "birefringence_at_589_nm": 0.529, "abbe_number": null, "onset_of_direct_absorption_at_1_per_μm_eV": 1.92, "onset_above_band_gap_eV": 0.39, "onset_of_direct_absorption_at_10_per_μm_eV": 2.91, "direct_absorption_at_589_nm_per_μm": 1.0, "efficiency_of_an_ideal_solar_cell_0.5_μm_thick_by_direct_absorption_percent": 18.0}, "ground_state": {"method": "r²SCAN+rVV10", "program": "dft", "energy_above_hull_meV_per_atom": 13, "magnetic_order": "antiferromagnetic"}, "notes_on_the_results": {"notes": ["Every transition is moved up by 0.74 eV, which makes the least direct gap 1.57 eV, as in HSE06. The band gap in HSE06 is 1.53 eV, and without phonons nothing is absorbed between the two.", "The transition across r²SCAN+rVV10's least direct gap is forbidden or nearly so: its Kane energy 2|p|²/m is under 0.01 eV. The first transition at that point whose mean Kane energy is 1 eV or more lies 2.14 eV higher.", "Direct absorption that is under 1 per μm, but can still matter in a thick piece, begins at the least direct gap of 1.57 eV.", "Some polarisation reaches 1 per μm at 1.84 eV, and at 2.43 eV all of them do, a spread of 0.60 eV. The first polarisation lies along c and the last at 27° from a, 81° apart.", "Up to 9 eV, the mean ε₂, smoothed by 0.1 eV, has peaks of 6.7 at 3.4 eV and 10 at 5.3 eV.", "Light of 589 nm lies above the direct gap, so the index there is the real part of a complex one, which we haven't tested and which can change fast with the wavelength. The mean index rises by 0.2647 from 656 to 486 nm, for an Abbe number of 7.4, which doesn't count, since the crystal absorbs at or near those wavelengths.", "Sunlight (AM1.5G) offers 28.1 mA/cm² above the band gap of 1.53 eV, of which a film 500 nm thick on a mirror, with no reflection at its front, absorbs 16.1. With only the radiative loss of a perfect absorber with that gap, a film's efficiency would be 18.0%."]}, "run_times": {"this_property": ["HSE06 single point with band energies, 2 runs (16 atoms, 3×3×3 k-mesh, bands at 6 k-points, spin-polarised): 4.7 to 8.3 min each on 16 vCPUs (AMD EPYC).", "PBEsol+U single point, 2 runs (16 atoms, 9 k-points, spin-polarised): 8 to 14 s each on 4 vCPUs (AMD EPYC).", "PBEsol+U search for the lowest filling of the orbitals (16 atoms, 9 k-points, spin-polarised, light settings): 18 s on 4 vCPUs (Intel Xeon).", "r²SCAN+rVV10 single point with independent-particle optics, 2 runs (16 atoms, 105 k-points, spin-polarised): 59 s (1 k-point for the optics, 49 empty bands) and 13 min (99 empty bands, k·p interpolation between the k-points) on 16 vCPUs (Intel Xeon).", "Together these used 7.2 vCPU-hours."]}}